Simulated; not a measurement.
{"formula": "MgHg2Se2S", "space_group": "Cmc2_1", "property": "phonon spectrum", "method": {"name": "harmonic phonons by finite displacements in r²SCAN+rVV10", "program": "The DFT code for the forces and phonopy 4.13 for the dynamical matrices, with our own scripts for the force constants, their interpolation and the sums", "known_error": "In our tests of r²SCAN on insulators without moments, the highest optical frequency at Γ, without any longitudinal shift, was typically 1.3% from the measured one (91 crystals) and the entropy at 298 K 1.2% (62), with nine in ten within about 6 and 4%, but one soft polar mode was 30% too low. Those tests had phonopy's usual interpolation, and not this one, which hasn't been tested against measurement. It's least sure for the softest sound waves, which it can make too stiff or too soft, and so for the displacements, above all in layers, chains or molecules."}, "notes": ["The force constants are from frozen waves at 6 distinct wavevectors, on a superlattice that is at least 13 Å across.", "The LO–TO splitting is from Born charges and ε∞ found by perturbation theory with r²SCAN.", "The optical frequencies at Γ are without the shift of the longitudinal modes.", "The sums over the modes are given whether or not the crystal survives to each temperature, and leave out anharmonicity and thermal expansion.", "An instability between the calculated wavevectors could be missed, as could a weak one to a uniform strain.", "The Debye temperature is that of a Debye spectrum with the same mean frequency, and can lie far from the usual one, which rests on the sound waves.", "Wavevectors q are in the reciprocal axes of the conventional cell.", "The values leave out spin–orbit coupling.", "The remaining notes are on the crystal's structure and ground state.", "Without spin–orbit coupling, a narrow gap in r²SCAN+rVV10 of a compound of Sb, Te, Hg or Tl can be too wide as well as too narrow."], "values": {"has_imaginary_modes": false, "highest_frequency_cm-1": 377, "optical_frequencies_at_gamma_cm-1": [21, 22, 27, 30, 41, 42, 45, 50, 54, 83, 114, 114, 120, 128, 151, 154, 155, 160, 166, 172, 172, 173, 194, 225, 232, 236, 244, 270, 272, 300, 333, 337, 362], "highest_longitudinal_frequency_at_gamma_cm-1": 377, "frequencies_at_zone_boundary_cm-1": {"q = (0, 0, 1/2)": [15, 15, 22, 22, 23, 23, 33, 33, 49, 49, 53, 53, 106, 106, 121, 121, 145, 145, 153, 153, 169, 169, 170, 170, 175, 175, 232, 232, 239, 239, 272, 272, 316, 316, 362, 362], "q = (1, 0, 0)": [18, 19, 23, 25, 27, 30, 36, 38, 41, 51, 57, 64, 92, 109, 121, 123, 139, 146, 146, 160, 164, 166, 168, 173, 176, 194, 221, 232, 236, 239, 273, 300, 304, 332, 337, 362], "q = (1, 0, 1/2)": [20, 20, 21, 21, 25, 25, 43, 43, 43, 43, 60, 60, 118, 118, 121, 121, 152, 152, 154, 154, 161, 161, 163, 163, 175, 175, 232, 232, 237, 237, 281, 281, 317, 317, 357, 357], "q = (1/2, 1/2, 1/2)": [20, 20, 22, 22, 26, 26, 35, 35, 48, 48, 62, 62, 114, 114, 126, 126, 152, 152, 157, 157, 159, 159, 164, 164, 172, 172, 230, 230, 241, 241, 275, 275, 320, 320, 356, 356], "q = (1/2, 1/2, 0)": [21, 21, 23, 24, 24, 27, 33, 42, 44, 47, 56, 68, 99, 109, 121, 124, 136, 146, 148, 158, 160, 168, 168, 172, 175, 197, 219, 232, 240, 243, 272, 279, 304, 333, 346, 362]}, "dispersion_cm-1": {"(ζ, 0, 0)": {"ζ = 0": [0, 0, 0, 21, 22, 27, 30, 41, 42, 47, 50, 54, 83, 114, 120, 121, 128, 151, 155, 160, 161, 166, 172, 173, 173, 194, 225, 232, 236, 253, 272, 299, 300, 333, 337, 362], "ζ = 1/2*": [17, 18, 21, 27, 27, 30, 36, 39, 39, 48, 51, 54, 87, 115, 117, 122, 137, 145, 149, 161, 163, 167, 170, 172, 175, 193, 221, 231, 239, 247, 271, 299, 302, 334, 336, 362], "ζ = 1": [18, 19, 23, 25, 27, 30, 36, 38, 41, 51, 57, 64, 92, 109, 121, 123, 139, 146, 146, 160, 164, 166, 168, 173, 176, 194, 221, 232, 236, 239, 273, 300, 304, 332, 337, 362]}, "(0, ζ, 0)": {"ζ = 0": [0, 0, 0, 21, 22, 27, 30, 41, 44, 45, 50, 55, 83, 114, 120, 123, 128, 151, 154, 160, 166, 169, 172, 173, 173, 194, 228, 232, 236, 244, 271, 272, 300, 337, 355, 362], "ζ = 1/2*": [18, 20, 23, 24, 26, 27, 31, 38, 43, 45, 57, 70, 98, 113, 118, 123, 136, 147, 148, 156, 164, 166, 169, 172, 175, 198, 221, 234, 237, 240, 271, 281, 303, 333, 346, 361], "ζ = 1": [18, 19, 23, 25, 27, 30, 36, 38, 41, 51, 57, 64, 92, 109, 121, 123, 139, 146, 146, 160, 164, 166, 168, 173, 176, 194, 221, 232, 236, 239, 273, 300, 304, 332, 337, 362]}, "(0, 0, ζ)": {"ζ = 0": [0, 0, 0, 21, 22, 27, 30, 42, 43, 45, 50, 54, 95, 114, 114, 120, 129, 154, 155, 160, 166, 166, 172, 172, 177, 194, 225, 232, 236, 244, 271, 272, 307, 333, 337, 377], "ζ = 1/4*": [14, 14, 20, 22, 23, 27, 34, 40, 46, 47, 51, 51, 92, 114, 117, 122, 136, 153, 153, 157, 167, 167, 171, 171, 176, 183, 229, 232, 236, 242, 271, 272, 309, 325, 348, 373], "ζ = 1/2": [15, 15, 22, 22, 23, 23, 33, 33, 49, 49, 53, 53, 106, 106, 121, 121, 145, 145, 153, 153, 169, 169, 170, 170, 175, 175, 232, 232, 239, 239, 272, 272, 316, 316, 362, 362]}}, "density_of_states": {"bin_width_cm-1": 20, "percent_of_modes": [4, 18, 10, 2, 2, 5, 6, 10, 15, 2, 0, 9, 2, 4, 1, 3, 3, 3, 2]}, "mean_frequency_cm-1": 148, "mean_frequency_by_element_cm-1": {"Mg": 251, "Hg": 57, "Se": 144, "S": 235}, "debye_temperature_of_the_mean_frequency_K": 285, "widest_gap_cm-1": 21, "branch_groups": [{"branches": 12, "range_cm-1": [0, 72], "kinetic_energy_percent": {"Hg": 79, "Se": 15}}, {"branches": 14, "range_cm-1": [83, 198], "kinetic_energy_percent": {"Se": 66, "Hg": 17}}, {"branches": 4, "range_cm-1": [219, 253], "kinetic_energy_percent": {"S": 71, "Mg": 13, "Se": 13}}, {"branches": 6, "range_cm-1": [270, 377], "kinetic_energy_percent": {"Mg": 64, "S": 28}}], "zero_point_energy_meV_per_atom": 27.6, "vibrational_free_energy_meV_per_atom": {"50 K": 25, "100 K": 17, "200 K": -11, "298 K": -50, "600 K": -212, "1000 K": -486}, "vibrational_entropy_J_per_K_mol_atoms": {"50 K": 10.3, "100 K": 19.7, "200 K": 33.4, "298 K": 42.5, "600 K": 59.4, "1000 K": 72.0}, "isochoric_heat_capacity_J_per_K_mol_atoms": {"50 K": 10.4, "100 K": 16.9, "200 K": 22.0, "298 K": 23.5, "600 K": 24.6, "1000 K": 24.8}, "isochoric_specific_heat_at_298_K_J_per_g_K": 0.229, "mean_on_site_force_constant_N_per_m": {"Mg": 103, "Hg": 69, "Se": 112, "S": 118}, "rms_displacement_along_one_axis_at_298_K_Å": {"Mg": 0.135, "Hg": 0.198, "Se": 0.147, "S": 0.131}, "rms_displacement_along_one_axis_at_0_K_Å": {"Mg": 0.062, "Hg": 0.049, "Se": 0.047, "S": 0.055}, "rms_displacement_by_axis_at_298_K_Å": {"Mg": {"a": 0.141, "b": 0.134, "c": 0.131}, "Hg": {"a": 0.189, "b": 0.198, "c": 0.206}, "Se": {"a": 0.138, "b": 0.149, "c": 0.153}, "S": {"a": 0.146, "b": 0.125, "c": 0.12}}}, "structure": {"cell": {"a": 12.689, "b": 7.304, "c": 6.915}, "sites": [["Mg", "4a", 0, 0.1529, 0], ["Hg", "8b", 0.1619, 0.3232, 0.4789], ["Se", "8b", 0.1591, 0.3288, 0.8652], ["S", "4a", 0, 0.1498, 0.3524]], "relaxed_in": "r²SCAN+rVV10", "starting_structure": "a calculated one from the Alexandria database"}, "ground_state": {"method": "r²SCAN+rVV10", "program": "dft", "energy_above_hull_meV_per_atom": 85, "magnetic_order": "none"}, "notes_on_the_results": {"notes": ["For the interpolation, each force constant, apart from the dipoles' part, which is summed by Ewald's method, is shared among its pair's periodic images, with weights that fall as the seventh power of their distance, and the shares are then adjusted to meet Born and Huang's conditions of rotational invariance and zero stress. That leaves the modes at the superlattice's own wavevectors as they were calculated.", "The zone's boundary is listed only where a wave doubles the cell. The softest mode there has 84% of its kinetic energy on Hg and 15% on Se. Hg moves furthest.", "The dispersion's lines are in the reciprocal axes of the conventional cell, and run from Γ up to the wave that doubles the primitive cell. A point with * is interpolated, which is least sure for the lowest branches, and can make a real mode imaginary, or an imaginary one real. At ζ = 0 the longitudinal modes have their shift for that direction."]}, "run_times": {"this_property": ["r²SCAN+rVV10 single point, 87 runs: from 29 s (12 atoms, 6×6×6 k-mesh) to 2.1 min (24 atoms, 108 k-points) on 16 vCPUs (AMD EPYC), summing to 99 min.", "r²SCAN DFPT permittivity and Born charges with their ground state (12 atoms, 120 k-points, further k-points of its own for the field's response): 6 s on one H100 GPU.", "phonopy, phonon spectrum and thermal properties from given force constants (12 atoms): 5 s on 4 vCPUs (Intel Xeon).", "phonopy, phonon spectrum and thermal properties from given force constants (12 atoms): 16 s on 1 vCPU (Intel Xeon).", "phonopy, phonon density of states from given force constants (12 atoms): 5 s on 1 vCPU (Intel Xeon).", "phonopy, phonon dispersion from given force constants (12 atoms): 1 s on 1 vCPU (Intel Xeon).", "Together these used 26 vCPU-hours and 6 s of an H100."]}}